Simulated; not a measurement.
{"formula": "SrCaSn", "space_group": "Pnma", "property": "point defect", "of": {"defect": "interstitial Ca"}, "method": {"name": "HSE06 supercell at one k-point, with the atoms held where r²SCAN left them after a search in PBEsol, and corrected for its size", "program": "VASP 6.6.1, with our DFT code for the band gap and the permittivities, and pydefect 0.10.1 for the correction"}, "notes": ["Charges from +2 to 0 were calculated, in a supercell of 48 atoms whose images lie 12.8 Å apart. There, at one mean-value k-point, away from Γ, VASP relaxed eight defect structures with PBEsol, and then, with r²SCAN, the best at each charge that the defect held. A relaxation stops, often at its first step in the second functional, once it is predicted to gain under 4 meV more in the first or 8 meV in the second, and that gain is counted. One that runs out of steps may have up to 50 meV left. The size correction (after Kumagai and Oba) uses a static permittivity of 22 to 23 by axis.", "Only its likeliest places were calculated, so a lower one may have been missed. Only the nearest neighbours are listed, so longer bonds may be left out.", "A shallow level's depth isn't the hybrid's own, since the model takes its mass and permittivity from the study in r²SCAN."], "caution": "Some of these results are doubtful; see the notes after them.", "structure": {"cell": {"a": 8.455, "b": 5.17, "c": 9.609}, "sites": [["Sr", "4c", 0.0211, 0.25, 0.1821], ["Ca", "4c", 0.1488, 0.25, 0.5714], ["Sn", "4c", 0.2652, 0.25, 0.8916]], "relaxed_in": "r²SCAN", "starting_structure": "a measured one from the Crystallography Open Database"}, "values": {"host_band_gap_eV": 0.67, "stable_charges": [2, 1, 0], "further_charges_may_be_stable": true, "transition_levels": [{"charges": "+2/+1", "above_valence_band_eV": 0.64, "below_conduction_band_eV": 0.03, "kind": "shallow donor"}, {"charges": "+1/0", "above_valence_band_eV": 0.67, "below_conduction_band_eV": 0.0, "kind": "shallow donor"}]}, "ground_state": {"method": "r²SCAN", "program": "our DFT code", "energy_above_hull_meV_per_atom": 0, "magnetic_order": "none"}, "notes_on_the_results": {"notes": ["VASP then ran HSE06 on three of the defect's structures and on the perfect cell, with the atoms held. Those are the states that were stable in r²SCAN or might become so, and the hybrid hasn't tested any other charge. The valence-band top is the perfect cell's highest level, moved by r²SCAN's step from its k-point to the true top, and the gap of 0.7 eV is HSE06's by our DFT code. These values leave out spin–orbit coupling, which narrows the ground state's gap by 0.04 eV.", "As the Fermi level rises through the gap, the defect's charge goes from +2 to +1, then 0. (+2/+1) is shallow: no deeper state of its electron was found, and a hydrogen-like model with a calculated band mass of 0.27 free-electron masses binds it by roughly 0.028 eV. (+1/0) is shallow: no deeper state of its electron was found, and a hydrogen-like model with a calculated band mass of 0.27 free-electron masses binds it by under 0.01 eV. No negative state was found to be stable in the gap.", "Counting from the valence-band top, the study from r²SCAN's energies, in the same gap, has (+2/+1) shallow, about 0.028 eV from the conduction-band bottom by a hydrogen-like model; (+1/0) shallow, under 0.01 eV from the conduction-band bottom by a hydrogen-like model.", "At a charge of +2, it has 1 Ca at 2.93 Å, 4 Sn at 3.01 to 3.33 Å and 3 Sr at 3.20 to 3.29 Å.", "No run was made at a negative charge, since the search stops where PBEsol shows no level of the defect's own for more electrons, so such a state isn't ruled out.", "These further numbers aren't settled. Another state at a charge of +1 isn't counted, since some of the charge is in a band. If it is counted, then by HSE06's own states, at +2 and +1, (+2/+1) lies 0.09 eV inside the conduction band. The energy of so spread an electron depends on the cell. At its one k-point, the perfect crystal's lowest empty level lies 0.44 eV above the conduction-band bottom, and the electron gains up to 0.08 eV by exchange with itself.", "The remaining notes are on the crystal's structure and ground state.", "At its size, the gap in r²SCAN is typically 20 to 40% too narrow, by our tests, and can be under half the real one."], "on_the_method": {"known_error": "This sort of defect wasn't checked systematically, but donors' levels deeper than 0.1 eV were 0.3 eV from measured ones on average, and anion vacancies' 0.5 eV."}}, "run_times": {"this_property": ["Our DFT code, r²SCAN single point, 2 runs (12 atoms): 11 s (24 k-points) and 19 s (90 k-points) on 4 vCPUs (AMD EPYC).", "Our DFT code, HSE06 single point with band energies (12 atoms, 54 k-points, bands at 4 k-points): 2.5 min on 32 vCPUs (AMD EPYC).", "Our DFT code, r²SCAN single point with band energies (12 atoms, 54 k-points, bands at 4 k-points): 13 s on 4 vCPUs (AMD EPYC).", "Our DFT code, r²SCAN DFPT Γ-point phonons, permittivity and Born charges with their ground state (12 atoms, 90 k-points, further k-points of its own for the field's response): 2.3 min on 16 vCPUs (AMD EPYC).", "pydefect, finite-size charge corrections, 10 runs: 2 to 3 s each on 4 vCPUs (AMD EPYC), summing to 25 s.", "Its runs, timed or not, include those on the perfect crystal, and the semilocal search for the defect's structures."]}}